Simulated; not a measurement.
{"formula": "Ag2ZnSnS4", "space_group": "I-4", "property": "lattice thermal conductivity", "of": {"temperature_K": 600}, "method": {"name": "the phonons' Boltzmann equation with three-phonon, four-phonon and isotope scattering, and wave-like tunnelling between branches, on forces from r²SCAN", "program": "The DFT code, phono3py 4.13 and FourPhonon 1.3, with our own scripts for the force constants", "known_error": "In our tests near 300 K, some in PBEsol, crystals that were too anharmonic for this method or had imaginary modes came out at 0.3 to 4 times the measured value."}, "notes": ["The crystal is taken as perfectly ordered, and any mixing of its elements on one kind of site, as in a solid solution, would usually lower the conductivity, and greatly if their masses differ widely.", "An element's sites are numbered in the order in which the structure lists them.", "Wavevectors q are in the reciprocal axes of the conventional cell.", "The values leave out spin–orbit coupling.", "The remaining notes are on the crystal's structure and ground state.", "r²SCAN puts Cu's and Ag's filled d levels too high, so such a compound's gap is typically 0.6 to 1.1 eV too narrow, and can close."], "caution": "Some of these results are doubtful; see the notes after them.", "values": {"conductivity_W_per_m_K": null}, "structure": {"cell": {"a": 5.818, "c": 10.861}, "sites": [["Ag", "2a", 0, 0, 0], ["Ag", "2c", 0, 0.5, 0.25], ["Zn", "2b", 0, 0, 0.5], ["Sn", "2d", 0, 0.5, 0.75], ["S", "8g", 0.2238, 0.2448, 0.6213]], "relaxed_in": "r²SCAN", "starting_structure": "a calculated one from the Alexandria database"}, "ground_state": {"method": "r²SCAN", "program": "dft", "energy_above_hull_meV_per_atom": 0, "magnetic_order": "none"}, "notes_on_the_results": {"notes": ["The conductivity isn't settled, since in displacements as large as thermal motion's at 600 K the cubic forces are 32.1% of the harmonic ones, and we trust force constants of the lattice at rest only up to 30%. The fitted force constants give no imaginary phonon.", "Its phonons' widths are on average 9.3% of their frequencies, where we trust this perturbation theory only up to 8%. Without four-phonon scattering, whose calculated rates are unsure once they are so high, the mean width would be 4.5%. The solution itself came to 0.43 W/(m K), as a mean over directions. That and the figures below may be far off, and count as no values. In our tests, crystals that were too anharmonic mostly came out at 0.4 to 0.9 times their measured conductivities, but CuI at 4 times. The force constants were fitted to the forces in 178 randomly displaced supercells, with Born charges found by perturbation theory with r²SCAN.", "By direction, the solution came to 0.43 W/(m K) in the plane of a and b, and 0.41 along c.", "The heat capacity is 1.77 MJ/(m³ K). In displacements as large as classical thermal motion's, the cubic forces are 32% of the harmonic ones. The strongest bonds set that figure, which says little of a loosely held atom. Over all the modes, most of which carry little heat, the phonons' widths are on average 9.3% of their frequencies, and would be 4.5% without four-phonon scattering. Four-phonon collisions make 50% of the scattering of those that carry the heat.", "Half of the heat is carried by phonons below 30 cm⁻¹, and nine tenths below 99, in a spectrum that reaches 363 and whose widest gap runs from 153 to 193. Half is carried by free paths of over 4.0 nm, in modes that hold 0.96% of the heat capacity. Half is carried by phonons that are faster than 1.6 km/s, and half by those that live longer than 2.4 ps. These medians follow whichever modes still carry the heat, so more scattering can raise them.", "By frequency, in steps of 20 cm⁻¹ from zero, the shares of the heat are 28, 33, 16, 5, 9, 3, 1 and 1%, with 4% above 160. By branch, counted from the lowest at each wavevector, the first 6 carry 26, 25, 10, 4, 8 and 4%, and the other 18 together 23%.", "These are the 8 modes with the largest shares of the heat on this mesh of 1,210 wavevectors, each with its number of equivalent wavevectors, its frequency, speed and lifetime, and their joint share: branch 2 at q = (1/11, 0, 0), ×4, 11 cm⁻¹, 2.0 km/s, 35 ps, 7.0%; branch 1 at q = (1/11, 0, 1/5), ×8, 11 cm⁻¹, 1.4 km/s, 21 ps, 3.9%; branch 1 at q = (1/11, 0, 0), ×4, 10 cm⁻¹, 2.0 km/s, 18 ps, 3.4%; branch 3 at q = (0, 0, 1/5), ×2, 23 cm⁻¹, 3.6 km/s, 7.2 ps, 2.8%; branch 3 at q = (1/11, 0, 0), ×4, 21 cm⁻¹, 3.9 km/s, 3.3 ps, 2.5%; branch 2 at q = (1/11, 0, 1/5), ×8, 19 cm⁻¹, 2.0 km/s, 6.1 ps, 2.4%; branch 1 at q = (1/11, 1/11, 1/5), ×8, 15 cm⁻¹, 1.6 km/s, 10 ps, 2.2%; branch 2 at q = (1/11, 1/11, 1/5), ×8, 16 cm⁻¹, 1.6 km/s, 9.0 ps, 1.9%. The modes nearest Γ also stand for the longer waves that the mesh misses, so their shares, and those of the lowest frequencies, depend on the mesh. The four-phonon rates are sampled at random, so the lifetime and share of a mode that is scattered mostly that way can be far off.", "It would be 92% higher without four-phonon scattering, the same with one isotope of each element, and the same by relaxation times, which treat every collision as resisting the flow. Tunnelling between modes gives 39% of it, or 0.17 W/(m K), which is left out of the shares of the heat above. Our own correction for the longest sound waves, which phono3py's mesh samples poorly, gives 8% of the conductivity. In grains of 100 nm, whose walls scatter every phonon, it is 0.40 W/(m K), or 93% as much. Of the heat in those grains, tunnelling aside, half is carried below 33 cm⁻¹ and nine tenths below 102, and the lowest three branches carry 57%. With the bulk crystal's tunnelling, the conductivity within such a grain is 0.40 W/(m K) along a, 0.40 along b and 0.39 along c. Tunnelling isn't calculated again for the mean values without four-phonon scattering, with one isotope of each element and in grains, but is held at 0.17 W/(m K).", "By the fitted force constants, the lowest optical mode at Γ is 32 cm⁻¹, moving the atoms mostly perpendicular to c, with 81% of its kinetic energy on Ag (42% on Ag2 and 39% on Ag1) and 13% on S; and the lowest mode of the waves that double the cell, at q = (1/2, 0, 1/2), is 31 cm⁻¹, with 64% of its kinetic energy on Ag (40% on Ag1 and 24% on Ag2), 15% on S and 13% on Sn. Under 40 cm⁻¹ the fit can be off by tens of cm⁻¹, and can hide a weak instability.", "At 600 K its phonons are strongly damped. Heat then also shifts their frequencies, which is left out, and can change the value by a third or more.", "A separate calculation of its harmonic spectrum, by frozen waves, found no imaginary mode at its own wavevectors."]}, "run_times": {"this_property": ["Drawing of randomly displaced supercells: 2 s on 4 vCPUs (AMD EPYC).", "r²SCAN single point, 100 runs: from 8 s to 20 s (both of those: 40 atoms, 2×2×2 k-mesh) on 16 vCPUs (AMD EPYC), summing to 20 min.", "r²SCAN single point, 82 runs: from 12 s (24 atoms, 9 k-points) to 29 s (32 atoms, 9 k-points) on 4 vCPUs (AMD EPYC), summing to 27 min.", "r²SCAN DFPT permittivity and Born charges with their ground state (8 atoms, 128 k-points, 432-point k-mesh for the density and further k-points of its own for the field's response): 83 s on 16 vCPUs (AMD EPYC).", "phono3py and FourPhonon, phonon Boltzmann transport with three-phonon scattering and randomly sampled four-phonon processes, after a fit of force constants to given forces (8 atoms, 1,210 three-phonon q-points): 2.2 min on 16 vCPUs (Intel Xeon).", "Together these used 8.1 vCPU-hours."]}}